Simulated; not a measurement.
{"formula": "Gd3ReO8", "space_group": "P2_1/c", "property": "magnetic ordering temperature, exchange couplings and magnons", "method": {"name": "r²SCAN fit to collinear orders' energies, with a classical Monte Carlo", "program": "The DFT code and UppASD 6.0.2", "known_error": "Our tests had too few crystals with such spins to give its error."}, "notes": ["These values belong to the calculated collinear order, which may well not be the real one, and another order would have others.", "The couplings are from the energies of collinear orders, with the relaxed crystal held. 21 runs were made, in cells of up to 96 atoms. The k-meshes have 8 to 18 points.", "The magnons are from linear spin-wave theory without anisotropy.", "The Curie–Weiss temperature is much rougher than an ordering temperature, and can have the wrong sign where couplings compete.", "A coupling's neighbours are the number of such pairs that an atom of its first site has, on average.", "With the same couplings, quantum spins S would have mean-field and Curie–Weiss temperatures (S + 1)/S times as large as these classical ones.", "The model leaves out the spins' dipolar energy, which matters where they order at a few kelvin.", "An element's sites are numbered as they come in the structure.", "The values leave out spin–orbit coupling.", "The remaining notes are on the crystal's structure and ground state.", "The gap in r²SCAN is typically 20 to 30% too narrow, by our tests.", "r²SCAN can choose the wrong magnetic order, or give one to a crystal that really has none."], "caution": "The crystal's structure or ground state is in some doubt; see the notes after the results.", "values": {"neel_temperature_K": 3.6, "mean_field_temperature_K": 7.6, "curie_weiss_temperature_K": -9.9, "model_keeps_the_order": true, "magnon_bandwidth_meV": 0.59, "fastest_magnon_speed_km_per_s": 0.14, "slowest_magnon_speed_km_per_s": 0.07, "mean_spins_with_what_they_induce_μB": {"Gd1": 7.0, "Gd2": 7.0, "Gd3": 7.0}, "chief_couplings": [{"pair": "Gd1–Gd2", "distance_Å": 3.43, "neighbours": 1, "spins": "opposed", "J_meV": -0.89}, {"pair": "Gd1–Gd2", "distance_Å": 3.6, "neighbours": 1, "spins": "opposed", "J_meV": -0.38}, {"pair": "Gd1–Gd2", "distance_Å": 3.94, "neighbours": 1, "spins": "parallel", "J_meV": -0.06}, {"pair": "Gd1–Gd2", "distance_Å": 3.99, "neighbours": 1, "spins": "opposed", "J_meV": -0.15}, {"pair": "Gd1–Gd3", "distance_Å": 3.44, "neighbours": 1, "spins": "opposed", "J_meV": -0.94}, {"pair": "Gd1–Gd3", "distance_Å": 3.57, "neighbours": 1, "spins": "opposed", "J_meV": -0.42}, {"pair": "Gd1–Gd3", "distance_Å": 3.94, "neighbours": 1, "spins": "opposed", "J_meV": -0.17}, {"pair": "Gd1–Gd3", "distance_Å": 4.07, "neighbours": 1, "spins": "opposed", "J_meV": -0.13}, {"pair": "Gd2–Gd3", "distance_Å": 3.72, "neighbours": 1, "spins": "opposed", "J_meV": -0.22}, {"pair": "Gd2–Gd3", "distance_Å": 4.15, "neighbours": 1, "spins": "parallel", "J_meV": 0.04}, {"pair": "Gd1–Gd1", "distance_Å": 3.82, "neighbours": 2, "spins": "parallel", "J_meV": -0.35}, {"pair": "Gd2–Gd2", "distance_Å": 4.09, "neighbours": 1, "spins": "opposed", "J_meV": -0.19}, {"pair": "Gd3–Gd3", "distance_Å": 4.49, "neighbours": 2, "spins": "parallel", "J_meV": -0.09}]}, "structure": {"cell": {"a": 7.292, "b": 6.059, "c": 14.582, "beta": 111.15}, "sites": [["Gd", "4e", 0.0962, 0.2412, 0.2012], ["Gd", "4e", 0.1611, 0.2016, 0.4455], ["Gd", "4e", 0.3939, 0.6892, 0.3334], ["Re", "4e", 0.3211, 0.7452, 0.0903], ["O", "4e", 0.0892, 0.6966, 0.9815], ["O", "4e", 0.1468, 0.0279, 0.8413], ["O", "4e", 0.1688, 0.6505, 0.1693], ["O", "4e", 0.1867, 0.528, 0.827], ["O", "4e", 0.2497, 0.0417, 0.0957], ["O", "4e", 0.3771, 0.051, 0.5895], ["O", "4e", 0.4699, 0.2047, 0.7885], ["O", "4e", 0.4748, 0.699, 0.5205]], "relaxed_in": "r²SCAN", "starting_structure": "a measured one from the Crystallography Open Database"}, "ground_state": {"method": "r²SCAN", "program": "dft", "energy_above_hull_meV_per_atom": 0, "magnetic_order": "antiferromagnetic", "kind_of_order_is_decided_in_this_method": false}, "notes_on_the_results": {"notes": ["They are fitted to E = −Σ J e·e over pairs of unit vectors, so a positive J favours parallel spins. There are 16 couplings, out to 4.9 Å, which take in those of longer bonds. Of the couplings, 3 are too small to tell from none, and taken as none. The fit misses the energies by 0.01 meV per spin, where those energies span 2.3 meV per spin.", "All of one atom's couplings add up to: Gd1 +2.32, Gd2 +1.81, Gd3 +1.74 meV. In such a sum each counts as positive where it favours this order. In the model, parallel spins lie 2.3 meV per spin above this order, with the structure held.", "In the model this order is stable against every small turn, so no spiral, canting or other order lies lower.", "The remaining notes are on the crystal's structure and ground state.", "Learned potentials relaxed some other structures of this formula and put them higher, and DFT didn't calculate them, so one may still be lower.", "The magnetic order is undecided, since the lowest states are too close to rank with confidence."]}, "run_times": {"this_property": ["r²SCAN single point, 21 runs (spin-polarised): from 19 s (48 atoms, 18 k-points) to 58 s (96 atoms, 8 k-points) on 16 vCPUs, summing to 12 min.", "UppASD, classical Heisenberg Monte Carlo temperature scan with the model's ground state and spin waves (12 spins and 50 couplings per cell, supercells of some thousands of spins): 27 s on 16 vCPUs (AMD EPYC).", "Together these used 3.3 vCPU-hours."]}}